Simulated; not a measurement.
{"formula": "Ba2SmMoO6", "space_group": "P-1", "property": "band gap", "method": {"name": "HSE06, without phonons or spin–orbit coupling", "program": "our DFT code", "known_error": "In our one test on a magnet of a 4d or 5d metal HSE06's gap was about 2 eV wider than the measured one, and in 44 magnetic insulators of 3d metals it missed by 0.7 eV on average."}, "notes": ["Whether the gap is direct is judged in the zone of the magnetic cell, which is twice as large as the crystal's primitive cell and folds its bands.", "Real 4f levels can lie within the gap, and absorb light below it.", "An atomic sphere holds only a third to three quarters of a 4d or 5d ion's spin.", "The remaining notes are on the crystal's structure and ground state.", "Sm is calculated as trivalent, with its 4f electrons held in the core, so their moment and levels are left out. Its PAW file is pslibrary's, regenerated with an added f projector that was set by agreement with VASP.", "Sm's empty 4f level may really lie below the conduction band, and narrow the gap.", "The gap in r²SCAN+U may be too narrow, but a U on Mo or W can also open a gap in a crystal that is really a metal.", "r²SCAN+U can choose the wrong magnetic order, or give one to a crystal that really has none.", "A U can give moments to a compound with one d electron that really has none, as it does the metal SrVO₃, and VO₂, whose ions really pair.", "With a U, an order of the d orbitals can distort a crystal far more than it really does."], "caution": "Some of these results are doubtful; see the notes after them.", "values": {"band_gap_eV": 1.24, "gap_type": "indirect", "least_direct_gap_eV": 1.29, "sizes_of_the_largest_moments_within_atomic_spheres_μB": {"Mo": 0.5}}, "structure": {"cell": {"a": 5.965, "b": 5.98, "c": 6.001, "alpha": 119.13, "beta": 119.23, "gamma": 91.11}, "sites": [["Ba", "2i", 0.2486, 0.7458, 0.4959], ["Sm", "1a", 0, 0, 0], ["Mo", "1e", 0.5, 0.5, 0], ["O", "2i", 0.2303, 0.698, 0.0009], ["O", "2i", 0.2744, 0.278, 0.5314], ["O", "2i", 0.3008, 0.2298, 0.9818]], "relaxed_in": "r²SCAN+U (U = 2.7 eV on Mo)", "starting_structure": "a calculated one from the Materials Project"}, "ground_state": {"method": "r²SCAN+U", "program": "our DFT code", "energy_above_hull_meV_per_atom": 0, "band_gap_eV": 0.94, "magnetic_order_without_4f_moments": "antiferromagnetic"}, "notes_on_the_results": {"notes": ["HSE06 can hold up moments and open a false gap in a compound of a 4d or 5d metal that is really a metal, as many ruthenates and molybdates are.", "The remaining notes are on the crystal's structure and ground state.", "The crystal's relaxation began in space group I4/m with 10 atoms in the primitive cell, and didn't keep that symmetry."]}, "run_times": {"this_property": ["Our DFT code, HSE06 single point with band energies, 2 runs (20 atoms, 24 k-points, bands at 7 k-points, spin-polarised): 7.8 to 9.2 min each on 16 vCPUs (AMD EPYC).", "Our DFT code, PBEsol+U single point, 2 runs (20 atoms, 8 k-points, spin-polarised): 14 to 21 s each on 4 vCPUs (AMD EPYC).", "Our DFT code, PBEsol+U search for the lowest filling of the orbitals (20 atoms, 8 k-points, spin-polarised, light settings): 1.8 min on 4 vCPUs (AMD EPYC).", "Together these used 4.7 vCPU-hours."]}}